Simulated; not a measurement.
{"formula": "Sc2SiO5", "space_group": "C2/c", "property": "electric field gradients and quadrupole couplings", "method": {"name": "r²SCAN", "program": "dft", "known_error": "In our tests on 74 crystals, 83 quadrupole couplings of various elements lay typically 10% from the measured ones, and within 25% four times in five, though small ones can be far off."}, "notes": ["The gradients are for atoms at rest. Vzz is the tensor's principal value of largest size. A coupling is the size of eQVzz/h, for the isotope's tabulated quadrupole moment Q (Stone, IAEA, INDC(NDS)-0833, 2021). A site's number counts its element's sites in the structure's order.", "The remaining notes are on the crystal's structure and ground state.", "The gap in r²SCAN is typically 20 to 30% too narrow, by our tests."], "caution": "Some of these results are doubtful; see the notes after them.", "values": {"sites": {"Sc1": {"Vzz_1e21_V_per_m2": 5.01, "asymmetry": 0.04, "Vzz_axis": "at 74° to its shortest bond (to O)", "isotope": "45Sc", "quadrupole_coupling_size_MHz": 26.7, "highest_NQR_line_MHz": 5.71}, "Sc2": {"Vzz_1e21_V_per_m2": -3.92, "asymmetry": 0.85, "Vzz_axis": "at 42° to its shortest bond (to O)", "isotope": "45Sc", "quadrupole_coupling_size_MHz": 20.8, "highest_NQR_line_MHz": 4.12}, "Si": {"Vzz_1e21_V_per_m2": 0.92, "asymmetry": 0.25}, "O1": {"Vzz_1e21_V_per_m2": 1.6, "asymmetry": 0.56, "isotope": "17O", "quadrupole_coupling_size_MHz": 0.99, "highest_NQR_line_MHz": 0.282}, "O2": {"Vzz_1e21_V_per_m2": 3.55, "asymmetry": 0.63, "isotope": "17O", "quadrupole_coupling_size_MHz": 2.2, "highest_NQR_line_MHz": 0.619}, "O3": {"Vzz_1e21_V_per_m2": 4.1, "asymmetry": 0.58, "isotope": "17O", "quadrupole_coupling_size_MHz": 2.54, "highest_NQR_line_MHz": 0.719}, "O4": {"Vzz_1e21_V_per_m2": 4.84, "asymmetry": 0.52, "isotope": "17O", "quadrupole_coupling_size_MHz": 3.0, "highest_NQR_line_MHz": 0.858}, "O5": {"Vzz_1e21_V_per_m2": 3.56, "asymmetry": 0.57, "isotope": "17O", "quadrupole_coupling_size_MHz": 2.2, "highest_NQR_line_MHz": 0.626}}}, "structure": {"cell": {"a": 13.664, "b": 6.426, "c": 9.966, "beta": 121.01}, "sites": [["Sc", "8f", 0.0452, 0.2455, 0.4872], ["Sc", "8f", 0.1409, 0.1172, 0.8445], ["Si", "8f", 0.1812, 0.4024, 0.309], ["O", "8f", 0.0137, 0.0956, 0.8927], ["O", "8f", 0.0814, 0.4718, 0.1346], ["O", "8f", 0.1294, 0.2046, 0.3549], ["O", "8f", 0.2021, 0.156, 0.6878], ["O", "8f", 0.2025, 0.4164, 0.934]], "relaxed_in": "r²SCAN", "starting_structure": "a calculated one from the Materials Project"}, "ground_state": {"method": "r²SCAN", "program": "dft", "energy_above_hull_meV_per_atom": 15, "magnetic_order": "none"}, "notes_on_the_results": {"notes": ["Where the asymmetry is near 1, Vzz's sign and axis say little."]}, "run_times": {"this_property": ["r²SCAN single point with electric field gradients (32 atoms, 120 k-points): 9 s on 16 vCPUs (AMD EPYC)."]}}